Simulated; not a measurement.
{"formula": "AgMg2InSe4", "space_group": "Cm", "property": "relaxed structure and formation energy", "method": {"name": "r²SCAN+rVV10", "program": "dft", "known_error": "On compounds with a large volume per atom in our tests, it missed measured formation enthalpies by 0.06 eV per atom and volumes by 1.7% on average. Its competing phases and elements may have used any of our builds. Put on one zero, their energies agreed within 0.13 meV per atom in nine of ten, but about one magnetic run in fifty ended in another state."}, "notes": ["A learned potential took the relaxation's first steps, and DFT finished it. No distortion of lower symmetry was looked for, except any that an order of spins or orbitals brings, so the crystal may be unstable against one.", "The hull is built from a list of measured and predicted phases of these elements, in the same method. Most of those were relaxed by a learned potential and then loosely by DFT, which in a few left the potential's cell as it was.", "In our tests the cohesive energies of 22 transition metals missed by 0.4 eV per atom on average, and a compound carries its elements' errors in proportion.", "A label such as Mg1 counts that element's sites, in the structure's order.", "The formation energy is relative to fcc Ag, hcp Mg, fcc In and trigonal Se.", "Our list of phases has no other structure of this formula, so none was compared.", "r²SCAN+rVV10 puts Cu's and Ag's filled d levels too high, so such a compound's gap is typically 0.6 to 1.1 eV too narrow, and can close."], "caution": "Some of these results are doubtful; see the notes after them.", "values": {"formation_energy_eV_per_atom": -0.95, "energy_above_hull_meV_per_atom": 36, "cohesive_energy_eV_per_atom": 3.48, "band_gap_eV": 0.59, "gap_is_direct": false, "least_direct_gap_eV": 0.6, "density_g_per_cm3": 4.56, "volume_Å3_per_atom": 26.72, "magnetic_order": "none", "dimensions_of_bonding": 3, "is_polar": true, "nearest_neighbours_Å": {"Mg–Se": 2.52, "In–Se": 2.54, "Ag–Se": 2.58}, "neighbours": {"Ag": "4 Se (1 at 2.58, 2 at 2.62 and 1 at 2.73 Å) [AgSe₄ tetrahedron, angles 101 to 119°]", "Mg1 and Mg2": "4 Se at 2.52 to 2.62 Å [MgSe₄ tetrahedron, angles 105 to 115°]", "In": "4 Se (1 at 2.54, 2 at 2.64 and 1 at 2.65 Å) [InSe₄ tetrahedron, angles 103 to 115°]", "Se1": "3 Mg at 2.52 Å and 1 Ag at 2.58 Å", "Se2": "1 In at 2.54 Å, 1 Mg at 2.56 Å and 2 Ag at 2.62 Å", "Se3": "3 Mg at 2.61 Å and 1 In at 2.65 Å", "Se4": "1 Mg at 2.62 Å, 2 In at 2.64 Å and 1 Ag at 2.73 Å"}, "shortest_distances_of_other_pairs_Å": {"Ag–In": 3.98}, "lowest_mixture_of_other_formulas": [{"formula": "MgSe", "space_group": "Fm-3m", "share_of_atoms": 0.5, "formation_energy_eV_per_atom": -1.473, "structure_is_from": "the Materials Project"}, {"formula": "AgInSe2", "space_group": "I-42d", "share_of_atoms": 0.5, "formation_energy_eV_per_atom": -0.499, "structure_is_from": "the Materials Project"}], "energy_above_that_mixture_meV_per_atom": 36}, "structure": {"cell": {"a": 15.444, "b": 4.238, "c": 7.34, "beta": 117.11}, "sites": [["Ag", "2a", 0, 0, 0], ["Mg", "2a", 0.2277, 0, 0.5757], ["Mg", "2a", 0.7388, 0, 0.0929], ["In", "2a", 0.4761, 0, 0.52], ["Se", "2a", 0.1876, 0, 0.2022], ["Se", "2a", 0.413, 0, 0.7843], ["Se", "2a", 0.6687, 0, 0.6945], ["Se", "2a", 0.9296, 0, 0.2799]], "relaxed_in": "r²SCAN+rVV10", "before_relaxation": {"source": "a calculated one, made by putting other elements into a structure from the Materials Project or the Crystallography Open Database and relaxing it with the learned potential PET-OMat", "space_group": "Cm", "cell": {"a": 15.774, "b": 4.297, "c": 7.445, "beta": 117.75}, "sites": [["Ag", "2a", 0, 0, 0], ["Mg", "2a", 0.2315, 0, 0.5779], ["Mg", "2a", 0.7396, 0, 0.0961], ["In", "2a", 0.4797, 0, 0.5182], ["Se", "2a", 0.1871, 0, 0.2014], ["Se", "2a", 0.4172, 0, 0.7821], ["Se", "2a", 0.6722, 0, 0.6957], ["Se", "2a", 0.9295, 0, 0.2759]]}}, "notes_on_the_results": {"notes": ["With a gap as narrow as this crystal's, r²SCAN+rVV10 can put the wrong valley lowest, as it does in Ge.", "Through its 4 Se, Ag shares corners with 2 Ag (Ag–Se–Ag 108°), 6 Mg and 4 In. Through its 4 Se, each Mg shares corners with 3 Ag, 6 Mg (Mg–Se–Mg 109 to 115°) and 3 In. Through its 4 Se, In shares corners with 4 Ag, 6 Mg and 2 In (In–Se–In 107°).", "No moments survive from a start with parallel spins.", "The band gap is indirect, from the zone-boundary point k = (1, 0, 0) to Γ. The least direct gap lies at Γ. Here k is in the reciprocal axes of the conventional cell."]}, "run_times": {"relaxation_and_ground_state": ["The learned potential PET-MAD, first guess at the structure, which DFT may not use (8 atoms): 20 s on 4 vCPUs (Intel Xeon).", "r²SCAN+rVV10 single point, 3 runs (8 atoms): from 16 s (48 k-points, spin-polarised) to 36 s (192 k-points) on 4 vCPUs (Intel Xeon), summing to 73 s.", "r²SCAN+rVV10 relaxation (8 atoms, 96 k-points, 6 steps): 20 s on 4 vCPUs (AMD EPYC 9R45).", "r²SCAN+rVV10 single point with band energies, 2 runs (8 atoms, 120 k-points): 26 s (bands at 146 k-points) and 31 s (bands at 21 k-points) on 4 vCPUs.", "Together these used 11 vCPU-minutes."]}}